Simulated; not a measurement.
{"defect": "N in place of O", "place": "2.0 Å into the amorphous Al₂O₃ from interface 1, amorphous In₃GaZn₂O₈ under amorphous Al₂O₃", "stack": "amorphous Al₂O₃ on amorphous In₃GaZn₂O₈", "series": ["N on the O site in a stack of amorphous Al₂O₃ on amorphous In₃GaZn₂O₈, by its depth at interface 1, amorphous In₃GaZn₂O₈ under amorphous Al₂O₃"], "model": "The clean cell has 270 atoms and is 11.0 × 11.0 Å in the plane. It repeats 15 Å of amorphous In₃GaZn₂O₈ and 12 Å of amorphous Al₂O₃, with no vacuum. The periodic stack has 15 Å of amorphous In₃GaZn₂O₈ and 12 Å of amorphous Al₂O₃, with two abrupt interfaces and no hydrogen. Both glasses were melted and quenched together, with walls to keep their cations from mixing, on the learned potential NEP89, and then annealed on the learned potential PET-MAD, while a restraint kept the layers from polarising along the normal. This one was chosen from 8 that r²SCAN relaxed, by their energies, gaps, built-in fields and odd coordinations. It was quenched as InGaZnO₄, and In then replaced half of the Ga, evenly in depth and on the sites with more neighbours. r²SCAN aged it by keeping whichever of 882 local disturbances lowered it, and relaxed its atoms and its period at a fixed area. The glass rearranged on that replacement, with atoms moving by up to 2.1 Å, so a site may have other neighbours than in the InGaZnO₄ stack. It is one model of many possible local structures.", "method": "Plane-wave PAW DFT in our DFT code, with waves that fade out about a cutoff of 510 eV and end at 561, the one k-point (¼, ¼, ¼) and 0.01 eV of Gaussian smearing. The meta-GGA r²SCAN and the screened hybrid HSE06 each relaxed all the atoms, at a fixed lattice. The learned potential PET-MAD, which knows no charge, relaxed 52 starts near this site and proposed 14 forms. Rough neutral single points, and then the relaxed states' orbitals, suggested which charges could be stable with the Fermi level between about -0.2 and 3.9 eV on HSE06's scale below. No charge past ±4 was tried, nor past ±2 in a cell that differs from the clean one only by an O atom or an added H. This case is an exception, as its search went on to +5. r²SCAN relaxed the likeliest forms, and some that were built by rule, with the charge +5, +4, +3, +2, +1, 0 or −1. In each charge that it held, it also relaxed any new form among the lowest two that another learned potential found from those forms and 32 or more distortions. That search had two rounds, whose starts and forms are counted together, repeats included. The second had more and other distortions, and handed up to twice as many forms to r²SCAN. In the end each charge's Gaussian was moved across the layers from the defect's centre, by its fitted dipole over that charge and by 4 Å at most. The dipole was fitted again there, and that correction is the one used unless it gave a lower energy. The forms were then ranked again. HSE06 relaxed the lowest of them and further starts, with the charge +5, +4, +3, +2, +1, 0 or −1. Each charge's lowest state was then solved again, in every functional, with a free spin and a search for lower electronic states. A charge counts only if it stays at the defect. Its periodic images are removed by this study's own solution of Komsa and Pasquarello's model, with a Gaussian charge and a fitted dipole between layers of calculated permittivity, lined up at the far atoms. As a check, HSE06 relaxed each state again in a cell of twice the area, without that search. A layer's band edges are calculated apart, in the same functional on a k-mesh, and lined up by the potential at its inner atoms. They are the bulk material's, and lack a thin layer's confinement, though a monolayer's are those of the lone sheet. A crystal's have r²SCAN's shift from spin–orbit coupling, which nothing else has, and a glass's lie in the tails of its bands. No energy has vibrations or temperature.", "known_errors": "Against 10 measured levels of dangling bonds at Si and SiC under SiO₂, HSE06 was 0.58 eV off on average (28% of the gap). That failed our check, as it did no better between like cases than predicting no change. On Si its +1/0 levels were on average 0.31 eV too low (28%), and its 0/−1 levels 0.13 eV too high (12%). On SiC those of a C adatom over a second-layer C, which may not be the measured centre, were 2.01 eV too high (62%). Against 46 measured levels of main-group defects in bulk crystals, placed in the middle of such stacks' channels, HSE06 gave a value for 43, and was 0.13 eV off on average (7% of the gap). That missed our marks, but beat predicting no change between like cases. Against 24 measured levels of transition metals placed likewise, HSE06 was 0.18 eV off on average (13% of the gap). That passed our check. Against 9 measured levels in insulators, which are less surely assigned, HSE06 gave a value for 7, and was 0.54 eV off on average (8% of the insulator's calculated gap), mostly too low. That missed our marks, but beat predicting no change between like cases. Against 36 measured valence offsets at insulators, HSE06 was 0.73 eV off on average (36% of their size), mostly too low. That missed our marks, but beat predicting no change between like cases. HSE06's isotropic hyperfine couplings were a median of 22% from 9 measured ones. That missed our marks, but beat predicting no change between like cases. A 4×4 k-mesh moved r²SCAN's formation energies of seven defects by up to 0.03 eV (about 1%) in a stack on Si that is 12 Å wide, and a Si vacancy's by 0.18 eV (about 5%) in one of 11 Å. The search for forms had one round unless the method says two, and it can miss a lower one, above all in a glass. After one round, a harder search put some charge over 0.1 eV lower in r²SCAN in 18 of 70 random defects, by 0.55 eV on average (19% of those formation energies) and up to 1.3. After two, a third round did so in 8 of 50 others, by 0.47 eV on average (23% of those formation energies) and up to 1.0. A state with fewer than two unpaired electrons had our DFT code's light search for lower electronic states, and its standard one lowered none of 180 such states. In 139 defects, VASP's r²SCAN levels on the same structures differed by 0.02 eV on average (0.8% of the first layer's HSE06 gap).", "notes": ["In HSE06 the search found a lower electronic state for charge +3, whose energy is given without a relaxation of its own.", "In HSE06 these atoms have left their sites in the clean stack, by up to 2.0 Å: in charge +5, N271 and O226; in charge +4 and +3, O226; in charge +2 and +1, O216 and O226. The energies and levels of such a charge include that rearrangement.", "In HSE06's charge +5 the stack has rebonded well beyond the defect, and an atom over 5 Å away has moved by over 1 Å. Its energy and levels include that rearrangement.", "In HSE06's charge +5, +4, +3, +2 and +1 the atoms that have moved or rebonded reach nearly or right across the cell, so that form may need its own periodic images. ", "The defect may have further levels in its own layer's wider gap, since a charge whose orbital lies in the bands of amorphous In₃GaZn₂O₈ can't be kept on it here.", "A level within about 1 eV of an edge of amorphous Al₂O₃ may be that of a carrier which the glass traps by itself, beside the defect.", "In charge +5 it lies 3.6 Å into the amorphous Al₂O₃ from interface 1, amorphous In₃GaZn₂O₈ under amorphous Al₂O₃.", "In HSE06 the valence band of amorphous Al₂O₃ reaches into the gap of amorphous In₃GaZn₂O₈, to 0.07 eV, so a level or a Fermi level under that lies in that band.", "In TASK charge +3 has another spin than in HSE06.", "In r²SCAN charge +3 has another spin than in HSE06."], "conventions": "Edges, levels and orbitals count from each functional's own valence edge of amorphous In₃GaZn₂O₈, where that layer comes nearest to the defect. A formation energy has the Fermi level there, and exchanges atoms with N₂ molecules and O₂ molecules. Atoms keep their numbers in the clean stack. The near atoms' places count from the defect's centre, with z across the layers. Each is at its periodic image nearest that, so a bond may cross the cell's edge. An IAO charge is an atom's charge in our DFT code's intrinsic atomic orbitals. A distortion includes any shift of whole layers against each other, which so small a cell can exaggerate.", "the_site_in_the_clean_stack_in_HSE06": {"atoms": [{"atom": "O115", "bonds_angstrom": ["Al 1.781", "Al 1.786", "In 2.236"], "bond_angles_degrees": [94.2, 103.9, 159.3], "iao_charge": -0.88}]}, "band_edges_eV": {"HSE06": {"amorphous In₃GaZn₂O₈": {"valence": 0.0, "conduction": 2.26}, "amorphous Al₂O₃": {"valence": 0.07, "conduction": 5.51}}, "HISS": {"amorphous In₃GaZn₂O₈": {"valence": 0.0, "conduction": 3.19}, "amorphous Al₂O₃": {"valence": -0.02, "conduction": 6.49}}, "TASK": {"amorphous In₃GaZn₂O₈": {"valence": 0.0, "conduction": 2.07}, "amorphous Al₂O₃": {"valence": -0.05, "conduction": 6.07}}, "r²SCAN": {"amorphous In₃GaZn₂O₈": {"valence": 0.0, "conduction": 1.18}, "amorphous Al₂O₃": {"valence": 0.06, "conduction": 4.43}}}, "lowest held charges as the Fermi level rises through the gap of amorphous In₃GaZn₂O₈": {"HSE06": ["+5", "+4", "+3", "+2", "−1"], "HISS": ["+5", "+4", "+3", "+2", "−1"], "TASK": ["+3", "+2", "−1"], "r²SCAN": ["+2", "−1"]}, "charge_transition_levels": [{"charges": "+5/+4", "eV": {"HSE06": 0.77, "HISS": 1.18, "TASK": -0.42, "r²SCAN": -0.06}, "against amorphous In₃GaZn₂O₈": {"in the gap": ["HSE06", "HISS"], "under the valence edge": ["TASK", "r²SCAN"]}, "in_HSE06": {"both_charges_can_be_the_lowest": true, "mass_weighted_distortion_angstrom_root_u": 8.6, "note": "The two charges differ in their bonds, so the distortion and any relaxation energy include that rebonding, which may have a barrier.", "from the edges of amorphous In₃GaZn₂O₈, eV": {"over_valence": 0.77, "under_conduction": 1.49}, "from the edges of amorphous Al₂O₃, eV": {"over_valence": 0.7, "under_conduction": 4.74}}}, {"charges": "+4/+3", "eV": {"HSE06": 0.84, "HISS": 1.2, "TASK": -0.04}, "against amorphous In₃GaZn₂O₈": {"in the gap": ["HSE06", "HISS", "r²SCAN"], "under the valence edge": ["TASK"]}, "in_HSE06": {"both_charges_can_be_the_lowest": true, "mass_weighted_distortion_angstrom_root_u": 9.5, "note": "The two charges differ in their bonds, so the distortion and any relaxation energy include that rebonding, which may have a barrier.", "from the edges of amorphous In₃GaZn₂O₈, eV": {"over_valence": 0.84, "under_conduction": 1.43}, "from the edges of amorphous Al₂O₃, eV": {"over_valence": 0.76, "under_conduction": 4.68}}}, {"charges": "+3/+2", "eV": {"HSE06": 0.88, "HISS": 1.3, "TASK": 0.08, "r²SCAN": -0.05}, "against amorphous In₃GaZn₂O₈": {"in the gap": ["HSE06", "HISS", "TASK"], "under the valence edge": ["r²SCAN"]}, "in_HSE06": {"both_charges_can_be_the_lowest": true, "mass_weighted_distortion_angstrom_root_u": 12.2, "note": "The two charges differ in their bonds, so the distortion and any relaxation energy include that rebonding, which may have a barrier.", "from the edges of amorphous In₃GaZn₂O₈, eV": {"over_valence": 0.88, "under_conduction": 1.38}, "from the edges of amorphous Al₂O₃, eV": {"over_valence": 0.81, "under_conduction": 4.63}, "at the fixed atoms of charge +3": {"vertical_level_eV": 2.64, "relaxation_energy_eV": 1.76}}}, {"charges": "+2/+1", "eV": {"HSE06": 2.11, "HISS": 2.66, "TASK": 1.2, "r²SCAN": 1.23}, "against amorphous In₃GaZn₂O₈": {"in the gap": ["HSE06", "HISS", "TASK"], "over the conduction edge": ["r²SCAN"]}, "in_HSE06": {"both_charges_can_be_the_lowest": false, "mass_weighted_distortion_angstrom_root_u": 5.6, "note": "The two charges differ in their bonds, so the distortion and any relaxation energy include that rebonding, which may have a barrier.", "from the edges of amorphous In₃GaZn₂O₈, eV": {"over_valence": 2.11, "under_conduction": 0.16}, "from the edges of amorphous Al₂O₃, eV": {"over_valence": 2.03, "under_conduction": 3.41}, "at the fixed atoms of charge +1": {"vertical_level_eV": 0.4, "relaxation_energy_eV": 1.71}}}, {"charges": "+2/−1", "eV": {"HSE06": 1.88, "HISS": 2.47, "TASK": 0.73, "r²SCAN": 0.97}, "against amorphous In₃GaZn₂O₈": {"in the gap": ["HSE06", "HISS", "TASK", "r²SCAN"]}, "in_HSE06": {"both_charges_can_be_the_lowest": true, "mass_weighted_distortion_angstrom_root_u": 29.0, "note": "The two charges differ in their bonds, so the distortion and any relaxation energy include that rebonding, which may have a barrier.", "from the edges of amorphous In₃GaZn₂O₈, eV": {"over_valence": 1.88}, "from the edges of amorphous Al₂O₃, eV": {"over_valence": 1.81, "under_conduction": 3.63}}}, {"charges": "+1/0", "eV": {"HSE06": 2.05, "HISS": 2.53, "TASK": 0.45, "r²SCAN": 0.96}, "against amorphous In₃GaZn₂O₈": {"in the gap": ["HSE06", "HISS", "TASK", "r²SCAN"]}, "in_HSE06": {"both_charges_can_be_the_lowest": false, "mass_weighted_distortion_angstrom_root_u": 26.4, "note": "The two charges differ in their bonds, so the distortion and any relaxation energy include that rebonding, which may have a barrier.", "from the edges of amorphous In₃GaZn₂O₈, eV": {"over_valence": 2.05, "under_conduction": 0.22}, "from the edges of amorphous Al₂O₃, eV": {"over_valence": 1.97, "under_conduction": 3.46}}}, {"charges": "0/−1", "eV": {"HSE06": 1.5, "HISS": 2.21, "TASK": 0.54, "r²SCAN": 0.72}, "against amorphous In₃GaZn₂O₈": {"in the gap": ["HSE06", "HISS", "TASK", "r²SCAN"]}, "in_HSE06": {"both_charges_can_be_the_lowest": false, "mass_weighted_distortion_angstrom_root_u": 7.3, "note": "The two charges differ in their bonds, so the distortion and any relaxation energy include that rebonding, which may have a barrier.", "from the edges of amorphous In₃GaZn₂O₈, eV": {"over_valence": 1.5, "under_conduction": 0.77}, "from the edges of amorphous Al₂O₃, eV": {"over_valence": 1.42, "under_conduction": 4.02}, "at the fixed atoms of charge 0": {"vertical_level_eV": 3.14}, "at the fixed atoms of charge −1": {"vertical_level_eV": 0.16, "relaxation_energy_eV": 1.33}, "eV in a cell of twice the area": 1.48}}], "U = E(q+1) + E(q−1) − 2E(q), in eV, by q": {"+4": {"HSE06": 0.06, "HISS": 0.02, "r²SCAN": 0.09}, "+3": {"HSE06": 0.05, "HISS": 0.1, "r²SCAN": -0.08}, "+2": {"HSE06": 1.22, "HISS": 1.36, "TASK": 1.12, "r²SCAN": 1.28}, "+1": {"HSE06": -0.06, "TASK": -0.75, "r²SCAN": -0.26}, "0": {"HSE06": -0.55, "HISS": -0.32, "TASK": 0.09, "r²SCAN": -0.24}}, "charge_states": [{"charge": "+5", "formation_energy_eV": {"HSE06": -1.54, "HISS": -3.7, "r²SCAN": 2.99}, "in_HSE06": {"net_spin_moment_mu_B": 0, "atoms": [{"atom": "N271", "bonds_angstrom": {"O260": 1.188, "O213": 1.337}, "bond_angles_degrees": [113.8], "iao_charge": 0.4}, {"atom": "Ga11", "bonds_angstrom": {"O193": 1.796, "O106": 1.848, "O264": 1.874, "O101": 1.891}, "bond_angles_degrees": [86.3, 100.2, 108.0, 110.2, 114.8, 132.6], "iao_charge": 1.09, "iao_charge_in_the_clean_stack": 1.11}, {"atom": "O216", "bonds_angstrom": {"Al192": 1.814, "Al179": 1.829, "Zn47": 1.994}, "bond_angles_degrees": [109.1, 111.1, 130.8], "iao_charge": -1.0, "iao_charge_in_the_clean_stack": -1.0}, {"atom": "In12", "bonds_angstrom": {"O74": 2.033, "O83": 2.104, "O259": 2.219, "O119": 2.25, "O253": 2.398}, "iao_charge": 1.3, "iao_charge_in_the_clean_stack": 1.26}, {"atom": "O268", "bonds_angstrom": {"Al180": 1.804, "Al169": 1.905, "In3": 2.109}, "bond_angles_degrees": [91.8, 121.6, 145.8], "iao_charge": -0.88, "iao_charge_in_the_clean_stack": -0.87}, {"atom": "In14", "bonds_angstrom": {"O138": 2.02, "O84": 2.122, "O264": 2.127, "O62": 2.13, "O225": 2.351}, "iao_charge": 1.29, "iao_charge_in_the_clean_stack": 1.23}, {"atom": "O260", "bonds_angstrom": {"N271": 1.188, "Al146": 2.246}, "bond_angles_degrees": [130.4], "iao_charge": -0.22, "iao_charge_in_the_clean_stack": -0.85}, {"atom": "In29", "bonds_angstrom": {"O261": 2.077, "O64": 2.092, "O110": 2.109, "O263": 2.161, "O245": 2.192}, "iao_charge": 1.19, "iao_charge_in_the_clean_stack": 1.17}], "new_bonds_angstrom": {"Ga11–O264": 1.87, "In12–O253": 2.4, "In14–O62": 2.13, "In14–O225": 2.35, "Ga18–O129": 2.04, "In31–O218": 2.35, "Zn44–O104": 1.98, "O73–Al151": 1.9, "O119–Al146": 1.97, "Al146–O260": 2.25, "Al157–O226": 1.92, "Al157–O230": 1.86, "Al167–O200": 2.06, "Al169–O268": 1.91, "Al178–O199": 1.98, "Al192–O216": 1.81, "O213–N271": 1.34, "O260–N271": 1.19}, "broken_bonds_angstrom": {"Ga11–O216": 3.65, "In12–O268": 2.56, "In14–O260": 3.18, "In29–O104": 2.69, "Zn44–O264": 3.02, "Zn47–O226": 3.7, "O62–Al179": 3.16, "Al150–O199": 2.8, "Al151–O233": 2.76, "Al153–O226": 3.56, "Al157–O260": 3.46, "Al172–O240": 2.96, "Al180–O230": 2.65, "Al180–O260": 5.74, "Al184–O200": 3.02, "Al192–O260": 4.27}, "largest_move_of_a_host_atom_angstrom": {"within 5 Å": 3.77, "beyond": 1.11}, "localised_orbitals": [{"eV": 2.31, "spin": "both", "filling": 0.0, "share_on_the_near_atoms": 0.93, "largest_shares": {"N271": 0.48, "O260": 0.26, "O213": 0.11}}], "included_correction_for_periodic_images_eV": 1.48, "near_atoms_angstrom": {"O260": [0.94, 0.11, 0.59], "N271": [0.77, 0.67, 1.62], "O62": [-0.43, -1.82, -1.09], "In14": [-0.75, -2.1], "O225": [1.28, 1.18, -1.9], "Al157": [-2.37, -0.75, 1.16], "Al146": [2.55, 0.36, -0.95], "O122": [2.85, 0.28], "Al182": [1.16, -2.52, -0.82], "O264": [-1.45, 1.97, -1.59], "O262": [-2.66, 1.07, 0.75], "O98": [-1.4, -2.24, 1.4], "O270": [-1.47, -0.2, 2.67], "O113": [2.52, -1.42, -0.99], "Al178": [-1.8, 2.53], "O213": [1.81, 0.59, 2.46], "Al192": [-1.9, -2.79, -0.74], "O84": [0.55, -0.89, -3.5], "O138": [-2.37, -3.31], "O119": [3.53, -2.64], "Al180": [-4.5, -0.74, -1.05], "Ga11": [-1.99, 3.62, -2.3], "O216": [-2.03, -3.73, -2.28], "O101": [-2.75, 3.96, -0.6], "Al169": [4.17, -1.53, -2.07], "O259": [-4.94, 0.98, -1.08], "Al179": [-0.45, -4.53, -2.7], "O106": [-0.54, 4.77, -2.25], "O83": [4.2, 2.63, -1.91], "O193": [-2.71, 3.39, -3.93], "O268": [-5.09, -1.1, -2.72], "In3": [-3.77, -1.16, -4.36], "In12": [5.33, 1.36, -3.14], "Zn47": [-3.91, -4.36, -2.51], "O74": [-4.52, 0.83, -4.74], "O253": [4.99, 3.45, -4.26], "O110": [-0.89, 0.16, -8.71], "O261": [0.23, 2.9, -8.38], "O245": [-2.16, 3.96, -7.71], "In29": [-1.65, 2.12, -8.8], "O263": [-3.74, 1.62, -9.06], "O64": [-1.77, 2.84, -10.77]}}, "higher_forms_without_the_electronic_search": {"r²SCAN": [{"net_spin_moment_mu_B": 0, "new_bonds_angstrom": {"Ga11–O264": 1.88, "In12–O253": 2.23, "In14–O62": 2.13, "In14–O225": 2.3, "In31–O218": 2.33, "Zn44–O104": 1.98, "O73–Al151": 1.91, "O83–Al146": 2.11, "O119–Al146": 1.91, "Al157–O226": 1.91, "Al157–O230": 1.83, "Al167–O200": 2.11, "Al169–O268": 1.94, "Al178–O199": 1.96, "Al192–O216": 1.81, "O260–N271": 1.11}, "broken_bonds_angstrom": {"Ga11–O216": 3.69, "In14–O260": 3.08, "In29–O104": 2.61, "Zn44–O264": 3.08, "Zn47–O226": 3.72, "O62–Al179": 3.21, "O82–Al176": 2.44, "Al150–O199": 2.81, "Al151–O233": 2.72, "Al153–O226": 3.64, "Al157–O260": 3.32, "Al172–O240": 2.97, "Al180–O230": 2.66, "Al180–O260": 5.56, "Al184–O200": 2.9, "Al192–O260": 4.29}}, {"eV_higher": 0.35, "net_spin_moment_mu_B": 0, "new_bonds_angstrom": {"Ga11–O264": 1.88, "In12–O253": 2.23, "In14–O62": 2.13, "In14–O225": 2.3, "In31–O218": 2.33, "Zn44–O104": 1.98, "O73–Al151": 1.9, "O83–Al146": 2.11, "O119–Al146": 1.92, "Al157–O226": 1.89, "Al157–O230": 1.8, "Al169–O268": 1.94, "Al178–O199": 1.96, "Al192–O216": 1.81, "O260–N271": 1.1}, "broken_bonds_angstrom": {"Ga11–O216": 3.66, "In14–O260": 3.66, "In29–O104": 2.64, "Zn44–O264": 3.1, "Zn47–O226": 3.7, "O62–Al179": 3.2, "O82–Al176": 2.52, "Al150–O199": 2.75, "Al151–O233": 2.7, "Al153–O226": 3.65, "Al157–O260": 3.38, "Al172–O240": 2.96, "Al180–O230": 2.68, "Al180–O260": 5.89, "Al184–O200": 2.62, "Al192–O260": 4.22}}]}}, {"charge": "+4", "formation_energy_eV": {"HSE06": -0.76, "HISS": -2.52, "r²SCAN": 2.92}, "in_HSE06": {"net_spin_moment_mu_B": 1, "atoms": [{"atom": "N271", "bonds_angstrom": {"O260": 1.133, "Al157": 2.303, "In14": 2.481}, "bond_angles_degrees": [98.9, 123.6, 134.3], "iao_charge": 0.19}, {"atom": "O260", "bonds_angstrom": {"N271": 1.133}, "iao_charge": 0.04, "iao_charge_in_the_clean_stack": -0.85}, {"atom": "Ga11", "bonds_angstrom": {"O193": 1.804, "O106": 1.849, "O264": 1.862, "O101": 1.89}, "bond_angles_degrees": [86.9, 100.6, 107.2, 110.3, 114.5, 132.5], "iao_charge": 1.09, "iao_charge_in_the_clean_stack": 1.11}, {"atom": "O216", "bonds_angstrom": {"Al192": 1.824, "Al179": 1.827, "Zn47": 1.996}, "bond_angles_degrees": [109.7, 110.7, 132.1], "iao_charge": -1.0, "iao_charge_in_the_clean_stack": -1.0}, {"atom": "In14", "bonds_angstrom": {"O138": 2.006, "O84": 2.124, "O264": 2.148, "O62": 2.186, "O225": 2.405, "N271": 2.481}, "iao_charge": 1.25, "iao_charge_in_the_clean_stack": 1.23}, {"atom": "In29", "bonds_angstrom": {"O261": 2.079, "O64": 2.096, "O110": 2.112, "O263": 2.163, "O245": 2.192}, "iao_charge": 1.19, "iao_charge_in_the_clean_stack": 1.17}, {"atom": "O104", "bonds_angstrom": {"Zn44": 1.989, "In38": 2.118, "In10": 2.162}, "bond_angles_degrees": [92.6, 100.9, 116.0], "iao_charge": -0.99, "iao_charge_in_the_clean_stack": -0.91}, {"atom": "Zn44", "bonds_angstrom": {"O138": 1.9, "O193": 1.918, "O104": 1.989, "O74": 2.093}, "bond_angles_degrees": [85.7, 91.2, 108.6, 108.9, 113.2, 135.1], "iao_charge": 1.51, "iao_charge_in_the_clean_stack": 1.52}], "new_bonds_angstrom": {"Ga11–O264": 1.86, "In12–O253": 2.45, "In14–O62": 2.19, "In14–O225": 2.4, "In14–N271": 2.48, "Ga18–O129": 2.05, "In31–O218": 2.37, "Zn44–O104": 1.99, "O73–Al151": 1.91, "O119–Al146": 1.93, "Al157–O226": 1.94, "Al157–O230": 1.86, "Al157–N271": 2.3, "Al169–O268": 1.91, "Al178–O199": 1.98, "Al192–O216": 1.82, "O260–N271": 1.13}, "broken_bonds_angstrom": {"Ga11–O216": 3.6, "In14–O260": 3.25, "In29–O104": 2.65, "Zn44–O264": 3.02, "Zn47–O226": 3.73, "O62–Al179": 3.04, "O82–Al176": 2.42, "Al150–O199": 2.79, "Al151–O233": 2.71, "Al153–O226": 3.72, "Al157–O260": 3.2, "Al172–O240": 2.91, "Al180–O230": 2.55, "Al180–O260": 5.61, "Al192–O260": 4.13}, "largest_move_of_a_host_atom_angstrom": {"within 5 Å": 3.66, "beyond": 0.75}, "hirshfeld_spins": {"N271": 0.49, "O260": 0.34}, "hyperfine_couplings_MHz": [{"atom": "In14", "isotope": "In-115", "isotropic": 145.3, "principal_values": [132.0, 133.6, 170.4]}, {"atom": "O260", "isotope": "O-17", "isotropic": -27.2, "principal_values": [-159.7, 37.3, 40.7]}, {"atom": "N271", "isotope": "N-14", "isotropic": 13.3, "principal_values": [-20.2, -19.3, 79.3]}, {"atom": "O270", "isotope": "O-17", "isotropic": -6.5, "principal_values": [-13.3, -3.1, -3.1]}], "localised_orbitals": [{"eV": -0.83, "spin": "up", "filling": 1.0, "share_on_the_near_atoms": 0.63, "largest_shares": {"N271": 0.29, "O260": 0.19}}, {"eV": 2.22, "spin": "up", "filling": 0.0, "share_on_the_near_atoms": 0.96, "largest_shares": {"N271": 0.52, "O260": 0.32}}, {"eV": 2.43, "spin": "down", "filling": 0.0, "share_on_the_near_atoms": 0.58, "largest_shares": {"N271": 0.25, "O260": 0.16}}, {"eV": 2.55, "spin": "down", "filling": 0.0, "share_on_the_near_atoms": 0.43, "largest_shares": {"N271": 0.21}}], "included_correction_for_periodic_images_eV": 0.83, "near_atoms_angstrom": {"N271": [-0.24, -0.03, 0.31], "O260": [0.82, 0.71], "In14": [-0.79, 0.0, -2.11], "O62": [-0.4, -1.92, -1.15], "O225": [1.3, 1.17, -1.91], "Al157": [-2.28, -0.71, 1.13], "O122": [-0.03, 2.77, 0.3], "Al146": [2.63, -1.02], "O264": [-1.47, 1.97, -1.6], "Al182": [1.19, -2.58, -0.83], "O98": [-1.39, -2.25, 1.39], "O262": [-2.69, 1.09, 0.76], "O113": [2.5, -1.4, -0.97], "O270": [-1.45, -0.18, 2.67], "Al178": [-1.84, 2.54, 0.19], "Al192": [-1.9, -2.83, -0.68], "O213": [2.2, 0.53, 2.73], "O84": [0.53, -0.9, -3.51], "O138": [-2.34, -3.38], "Ga11": [-2.01, 3.62, -2.29], "O216": [-2.05, -3.79, -2.22], "O101": [-2.77, 3.96, -0.6], "O106": [-0.54, 4.74, -2.24], "Al179": [-0.45, -4.55, -2.67], "Zn44": [-2.6, 1.54, -4.37], "O193": [-2.72, 3.4, -3.93], "Zn47": [-3.94, -4.4, -2.45], "O74": [-4.52, 0.81, -4.75], "O104": [-2.11, 1.36, -6.29], "In38": [-1.57, -0.58, -6.93], "In10": [-4.18, 1.44, -6.93], "O110": [-0.89, 0.15, -8.71], "O261": [0.23, 2.89, -8.37], "O245": [-2.16, 3.96, -7.71], "In29": [-1.66, 2.12, -8.79], "O263": [-3.74, 1.62, -9.06], "O64": [-1.77, 2.84, -10.75]}}, "higher_forms_without_the_electronic_search": {"HSE06": [{"eV_higher": 0.21, "net_spin_moment_mu_B": 1, "new_bonds_angstrom": {"Ga11–O264": 1.87, "In14–O62": 2.13, "In14–O225": 2.4, "Ga18–O129": 2.06, "In31–O218": 2.37, "Zn44–O104": 1.99, "O73–Al151": 1.91, "O119–Al146": 1.99, "Al146–O260": 2.19, "Al157–O226": 1.94, "Al157–O230": 1.83, "Al169–O268": 1.93, "Al178–O199": 1.97, "Al192–O216": 1.82, "O260–N271": 1.16}, "broken_bonds_angstrom": {"Ga11–O216": 3.63, "In14–O260": 3.02, "In29–O104": 2.66, "Zn44–O264": 3.01, "Zn47–O226": 3.69, "O62–Al179": 3.11, "Al150–O199": 2.78, "Al151–O233": 2.72, "Al153–O226": 3.66, "Al157–O260": 3.36, "Al172–O240": 2.9, "Al180–O230": 2.58, "Al180–O260": 5.6, "Al184–O200": 2.54, "Al192–O260": 4.19}}], "r²SCAN": [{"eV_higher": 0.15, "net_spin_moment_mu_B": 1, "new_bonds_angstrom": {"Ga11–O264": 1.88, "In12–O253": 2.38, "In14–O62": 2.14, "In14–O225": 2.37, "In31–O218": 2.34, "Zn44–O104": 2.0, "O73–Al151": 1.92, "O119–Al146": 1.93, "Al157–O226": 1.93, "Al157–O230": 1.86, "Al157–N271": 2.25, "Al169–O268": 1.91, "Al178–O199": 1.99, "Al192–O216": 1.82, "O260–N271": 1.16}, "broken_bonds_angstrom": {"Ga11–O216": 3.62, "In12–O268": 2.52, "In14–O260": 3.27, "In29–O104": 2.6, "Zn44–O264": 3.03, "Zn47–O226": 3.74, "O62–Al179": 3.05, "O82–Al176": 2.4, "Al150–O199": 2.71, "Al151–O233": 2.69, "Al153–O226": 3.71, "Al157–O260": 3.15, "Al172–O240": 2.91, "Al180–O230": 2.59, "Al180–O260": 5.61, "Al184–O200": 2.52, "Al192–O260": 4.01}}, {"eV_higher": 0.21, "net_spin_moment_mu_B": 1, "new_bonds_angstrom": {"Ga11–O264": 1.87, "In12–O253": 2.43, "In14–O62": 2.14, "In14–O225": 2.36, "In31–O218": 2.34, "Zn44–O104": 2.0, "O73–Al151": 1.91, "O119–Al146": 2.02, "Al146–O260": 2.14, "Al157–O226": 1.94, "Al157–O230": 1.83, "Al169–O268": 1.93, "Al178–O199": 1.98, "Al192–O216": 1.82, "O260–N271": 1.18}, "broken_bonds_angstrom": {"Ga11–O216": 3.63, "In14–O260": 3.0, "In29–O104": 2.62, "Zn44–O264": 3.01, "Zn47–O226": 3.71, "O62–Al179": 3.11, "Al150–O199": 2.78, "Al151–O233": 2.72, "Al153–O226": 3.67, "Al157–O260": 3.36, "Al172–O240": 2.91, "Al180–O230": 2.59, "Al180–O260": 5.6, "Al184–O200": 2.58, "Al192–O260": 4.2}}, {"eV_higher": 0.31, "net_spin_moment_mu_B": 1, "new_bonds_angstrom": {"Ga11–O264": 1.88, "In12–O253": 2.37, "In14–O225": 2.33, "In14–N271": 2.44, "Zn44–O104": 2.0, "O73–Al151": 1.91, "O119–Al146": 1.93, "Al157–O226": 1.95, "Al157–O230": 1.86, "Al157–N271": 2.2, "Al169–O268": 1.91, "Al178–O199": 1.96, "Al192–O216": 1.79, "O260–N271": 1.14}, "broken_bonds_angstrom": {"Ga11–O216": 3.26, "In14–O260": 3.2, "In29–O104": 2.61, "Zn44–O264": 3.02, "Zn47–O226": 3.89, "O82–Al176": 2.46, "O98–Al192": 2.41, "Al141–O219": 2.31, "Al150–O199": 2.8, "Al151–O233": 2.69, "Al153–O226": 3.8, "Al157–O260": 3.1, "Al172–O240": 2.79, "Al180–O230": 2.52, "Al180–O260": 5.51, "Al192–O260": 4.3}}, {"eV_higher": 0.52, "net_spin_moment_mu_B": 1, "new_bonds_angstrom": {"Ga11–O264": 1.89, "In12–O253": 2.33, "In14–O225": 2.37, "In14–N271": 2.46, "Zn44–O104": 2.0, "O73–Al151": 1.91, "O119–Al146": 1.91, "Al157–O226": 1.94, "Al157–O230": 1.82, "Al169–O268": 1.91, "Al178–O199": 1.96, "Al192–O216": 1.78, "O260–N271": 1.15}, "broken_bonds_angstrom": {"Ga11–O216": 3.23, "In14–O260": 3.25, "In29–O104": 2.62, "Zn44–O264": 3.0, "Zn47–O226": 3.91, "O82–Al176": 2.45, "O98–Al192": 2.47, "Al141–O219": 2.33, "Al150–O199": 2.8, "Al151–O233": 2.69, "Al153–O226": 3.76, "Al157–O260": 2.86, "Al172–O240": 2.76, "Al180–O230": 2.57, "Al180–O260": 5.32, "Al192–O260": 4.46}}]}}, {"charge": "+3", "formation_energy_eV": {"r²SCAN": 2.95}, "in_HSE06": {"net_spin_moment_mu_B": 0, "atoms": [{"atom": "N271", "bonds_angstrom": {"O260": 1.209, "Al157": 2.024, "In14": 2.208}, "bond_angles_degrees": [115.2, 121.7, 122.9], "iao_charge": -0.04}, {"atom": "Ga11", "bonds_angstrom": {"O193": 1.812, "O106": 1.839, "O264": 1.863, "O101": 1.893}, "bond_angles_degrees": [85.2, 102.8, 103.2, 106.0, 120.1, 130.5], "iao_charge": 1.09, "iao_charge_in_the_clean_stack": 1.11}, {"atom": "O216", "bonds_angstrom": {"Al192": 1.781, "Zn47": 1.904, "Al179": 1.951}, "bond_angles_degrees": [91.6, 111.7, 151.9], "iao_charge": -1.04, "iao_charge_in_the_clean_stack": -1.0}, {"atom": "In14", "bonds_angstrom": {"O138": 1.994, "O84": 2.102, "O264": 2.11, "N271": 2.208, "O225": 2.369}, "iao_charge": 1.21, "iao_charge_in_the_clean_stack": 1.23}, {"atom": "O260", "bonds_angstrom": {"N271": 1.209, "Al146": 1.961}, "bond_angles_degrees": [120.1], "iao_charge": -0.14, "iao_charge_in_the_clean_stack": -0.85}, {"atom": "Zn44", "bonds_angstrom": {"O138": 1.901, "O193": 1.92, "O104": 2.026, "O74": 2.074}, "bond_angles_degrees": [85.2, 90.5, 108.8, 110.3, 112.3, 136.7], "iao_charge": 1.51, "iao_charge_in_the_clean_stack": 1.52}, {"atom": "O264", "bonds_angstrom": {"Ga11": 1.863, "Al178": 1.927, "In14": 2.11}, "bond_angles_degrees": [93.1, 118.8, 147.4], "iao_charge": -0.85, "iao_charge_in_the_clean_stack": -1.0}, {"atom": "Zn47", "bonds_angstrom": {"O246": 1.803, "O216": 1.904, "O240": 2.003}, "bond_angles_degrees": [99.2, 128.6, 132.2], "iao_charge": 1.51, "iao_charge_in_the_clean_stack": 1.53}], "new_bonds_angstrom": {"Ga11–O264": 1.86, "In14–O225": 2.37, "In14–N271": 2.21, "Ga18–O129": 2.02, "Zn44–O104": 2.03, "O73–Al151": 1.9, "Al146–O260": 1.96, "Al157–O226": 1.96, "Al157–O230": 1.97, "Al157–N271": 2.02, "Al169–O268": 1.96, "Al178–O199": 1.98, "Al192–O216": 1.78, "O260–N271": 1.21}, "broken_bonds_angstrom": {"Ga11–O216": 3.19, "In14–O260": 3.02, "Zn44–O264": 3.0, "Zn47–O226": 3.83, "O82–Al176": 2.41, "O98–Al192": 2.48, "Al141–O219": 2.31, "Al150–O199": 2.8, "Al151–O233": 2.73, "Al153–O226": 3.77, "Al157–O260": 2.87, "Al172–O240": 2.79, "Al180–O230": 2.34, "Al180–O260": 5.33, "Al192–O260": 4.25}, "largest_move_of_a_host_atom_angstrom": {"within 5 Å": 3.41, "beyond": 0.68}, "localised_orbitals": [{"eV": 2.18, "spin": "down", "filling": 0.0, "share_on_the_near_atoms": 0.96, "largest_shares": {"N271": 0.53, "O260": 0.3}}, {"eV": 2.19, "spin": "up", "filling": 0.0, "share_on_the_near_atoms": 0.96, "largest_shares": {"N271": 0.52, "O260": 0.32}}], "included_correction_for_periodic_images_eV": 0.41, "near_atoms_angstrom": {"N271": [-0.45, -0.21, -0.01], "O260": [0.63, 0.52], "In14": [-0.76, 0.22, -2.15], "Al146": [2.21, 0.3, -0.57], "Al157": [-2.12, -0.71, 1.02], "O225": [1.38, 1.2, -1.86], "O122": [-0.01, 2.76, 0.31], "O262": [-2.64, 1.1, 0.67], "O113": [2.42, -1.41, -0.99], "O270": [-1.42, -0.16, 2.63], "O98": [-1.33, -2.28, 1.43], "O264": [-1.4, 2.17, -1.68], "O62": [-0.45, -2.76, -1.39], "Al182": [1.23, -2.75, -0.82], "Al178": [-1.82, 2.59, 0.16], "O84": [0.54, -0.88, -3.39], "O213": [2.24, 0.5, 2.72], "Al192": [-2.1, -3.05, -0.8], "O138": [-2.27, -3.44], "Ga11": [-2.0, 3.82, -2.3], "O101": [-2.8, 3.99, -0.59], "Al179": [-0.45, -4.34, -2.47], "O216": [-2.37, -4.01, -2.27], "Zn44": [-2.63, 1.64, -4.36], "O106": [-0.51, 4.9, -2.15], "O193": [-2.74, 3.51, -3.92], "O74": [-4.49, 0.81, -4.74], "O240": [-4.69, -4.62, -0.51], "Zn47": [-4.19, -4.54, -2.45], "O104": [-2.11, 1.41, -6.31], "O246": [-5.23, -4.83, -3.89]}}, "higher_forms_without_the_electronic_search": {"HSE06": [{"eV_higher": 0.09, "net_spin_moment_mu_B": 2, "new_bonds_angstrom": {"Ga11–O264": 1.87, "In14–O225": 2.38, "In14–N271": 2.26, "Ga18–O129": 2.02, "Zn44–O104": 2.02, "O73–Al151": 1.9, "Al146–O260": 1.88, "Al157–O226": 1.95, "Al157–O230": 1.93, "Al157–N271": 2.16, "Al169–O268": 1.98, "Al178–O199": 1.98, "Al192–O216": 1.78, "O260–N271": 1.23}, "broken_bonds_angstrom": {"Ga11–O216": 3.19, "In14–O260": 3.09, "Zn44–O264": 2.99, "Zn47–O226": 3.86, "O82–Al176": 2.41, "O98–Al192": 2.5, "Al141–O219": 2.33, "Al150–O199": 2.78, "Al151–O233": 2.7, "Al153–O226": 3.78, "Al157–O260": 3.05, "Al172–O240": 2.76, "Al180–O230": 2.39, "Al180–O260": 5.48, "Al192–O260": 4.44}}], "r²SCAN": [{"net_spin_moment_mu_B": 0, "new_bonds_angstrom": {"Ga11–O264": 1.87, "In12–O253": 2.46, "In14–O225": 2.36, "In14–N271": 2.21, "Zn44–O104": 2.03, "O73–Al151": 1.91, "Al146–O260": 1.95, "Al157–O226": 1.96, "Al157–O230": 1.97, "Al157–N271": 2.01, "Al169–O268": 1.95, "Al178–O199": 1.99, "Al192–O216": 1.78, "O260–N271": 1.23}, "broken_bonds_angstrom": {"Ga11–O216": 3.19, "In14–O260": 3.04, "Zn44–O264": 3.0, "Zn47–O226": 3.85, "O82–Al176": 2.42, "O98–Al192": 2.51, "Al150–O199": 2.79, "Al151–O233": 2.73, "Al153–O226": 3.78, "Al157–O260": 2.87, "Al172–O240": 2.81, "Al180–O230": 2.35, "Al180–O260": 5.35, "Al192–O260": 4.27}}, {"eV_higher": 0.12, "net_spin_moment_mu_B": 2, "new_bonds_angstrom": {"Ga11–O264": 1.86, "In12–O253": 2.44, "In14–O62": 2.25, "In14–N271": 2.33, "In31–O218": 2.38, "Zn44–O104": 2.03, "O73–Al151": 1.92, "Al146–O260": 1.86, "Al157–O226": 1.95, "Al157–O230": 1.93, "Al157–N271": 2.11, "Al169–O268": 1.96, "Al178–O199": 2.02, "Al192–O216": 1.81, "O260–N271": 1.25}, "broken_bonds_angstrom": {"Ga11–O216": 3.49, "In12–O268": 2.54, "In14–O260": 3.06, "Zn44–O264": 2.97, "Zn47–O226": 3.79, "O62–Al179": 2.75, "O82–Al176": 2.41, "O98–Al192": 2.36, "Al150–O199": 2.74, "Al151–O233": 2.7, "Al153–O226": 3.76, "Al157–O260": 3.06, "Al172–O240": 2.91, "Al180–O230": 2.46, "Al180–O260": 5.53, "Al184–O200": 2.5, "Al192–O260": 4.12}}]}}, {"charge": "+2", "formation_energy_eV": {"HSE06": 0.95, "r²SCAN": 2.89}, "in_HSE06": {"net_spin_moment_mu_B": 1, "atoms": [{"atom": "N271", "bonds_angstrom": {"O260": 1.312, "Al157": 1.927, "In14": 2.113}, "bond_angles_degrees": [112.8, 118.7, 122.0], "iao_charge": -0.35}, {"atom": "O260", "bonds_angstrom": {"N271": 1.312, "Al146": 1.796}, "bond_angles_degrees": [114.6], "iao_charge": -0.36, "iao_charge_in_the_clean_stack": -0.85}, {"atom": "In3", "bonds_angstrom": {"O138": 2.092, "O268": 2.104, "O103": 2.172, "O216": 2.197, "O266": 2.203}, "iao_charge": 1.22, "iao_charge_in_the_clean_stack": 1.16}, {"atom": "O74", "bonds_angstrom": {"Zn44": 2.008, "In12": 2.048, "In10": 2.218}, "bond_angles_degrees": [88.0, 106.7, 140.9], "iao_charge": -0.95, "iao_charge_in_the_clean_stack": -0.92}, {"atom": "Ga11", "bonds_angstrom": {"O193": 1.806, "O264": 1.856, "O106": 1.859, "O101": 1.89}, "bond_angles_degrees": [86.4, 101.1, 102.6, 104.5, 121.3, 131.4], "iao_charge": 1.12, "iao_charge_in_the_clean_stack": 1.11}, {"atom": "O216", "bonds_angstrom": {"Al192": 1.744, "Zn47": 1.924, "In3": 2.197}, "bond_angles_degrees": [107.5, 115.3, 119.6], "iao_charge": -1.02, "iao_charge_in_the_clean_stack": -1.0}, {"atom": "In14", "bonds_angstrom": {"O138": 1.997, "N271": 2.113, "O264": 2.136, "O84": 2.171, "O225": 2.406}, "iao_charge": 1.17, "iao_charge_in_the_clean_stack": 1.23}, {"atom": "Zn44", "bonds_angstrom": {"O138": 1.89, "O193": 1.936, "O74": 2.008, "O104": 2.075}, "bond_angles_degrees": [88.9, 91.5, 105.8, 107.7, 112.9, 139.2], "iao_charge": 1.51, "iao_charge_in_the_clean_stack": 1.52}], "new_bonds_angstrom": {"In3–O216": 2.2, "Ga11–O264": 1.86, "In14–O225": 2.41, "In14–N271": 2.11, "Ga18–O129": 1.99, "In31–O218": 2.39, "Zn44–O104": 2.08, "Zn47–O105": 2.3, "O73–Al151": 1.91, "Al146–O260": 1.8, "Al157–O226": 1.9, "Al157–O230": 2.24, "Al157–N271": 1.93, "Al169–O268": 1.94, "Al178–O199": 2.02, "Al192–O216": 1.74, "O260–N271": 1.31}, "broken_bonds_angstrom": {"In3–O74": 2.53, "Ga11–O216": 4.15, "In14–O260": 3.02, "Zn44–O264": 3.0, "Zn47–O226": 3.95, "O82–Al176": 2.39, "O98–Al192": 2.83, "Al150–O199": 2.81, "Al151–O233": 2.78, "Al153–O226": 3.93, "Al157–O260": 2.81, "Al161–O255": 2.42, "Al172–O240": 2.63, "Al179–O216": 3.36, "Al180–O260": 5.4, "Al192–O260": 4.54}, "largest_move_of_a_host_atom_angstrom": {"within 5 Å": 3.57, "beyond": 0.66}, "hirshfeld_spins": {"N271": 0.52, "O260": 0.33}, "hyperfine_couplings_MHz": [{"atom": "O260", "isotope": "O-17", "isotropic": -32.9, "principal_values": [-156.1, 27.5, 29.9]}, {"atom": "In14", "isotope": "In-115", "isotropic": -81.1, "principal_values": [-92.8, -87.4, -63.0]}, {"atom": "N271", "isotope": "N-14", "isotropic": 27.2, "principal_values": [-5.0, -2.5, 88.9]}, {"atom": "Al157", "isotope": "Al-27", "isotropic": -17.1, "principal_values": [-18.0, -17.7, -15.5]}], "localised_orbitals": [{"eV": 0.0, "spin": "up", "filling": 1.0, "share_on_the_near_atoms": 0.86, "largest_shares": {"N271": 0.39, "O260": 0.29}}, {"eV": 0.25, "spin": "up", "filling": 1.0, "share_on_the_near_atoms": 0.95, "largest_shares": {"N271": 0.46, "O260": 0.32}}, {"eV": 0.32, "spin": "down", "filling": 1.0, "share_on_the_near_atoms": 0.89, "largest_shares": {"N271": 0.37, "O260": 0.28}}, {"eV": 3.73, "spin": "down", "filling": 0.0, "share_on_the_near_atoms": 0.93, "largest_shares": {"N271": 0.46, "O260": 0.29}}], "near_atoms_angstrom": {"N271": [-0.33, -0.35], "O260": [0.75, 0.03, 0.56], "In14": [-0.71, 0.2, -2.08], "Al157": [-1.94, -0.63, 0.94], "Al146": [2.17, 0.33, -0.5], "O225": [1.45, 1.24, -1.88], "O122": [-0.01, 2.85, 0.3], "O262": [-2.61, 1.16, 0.7], "Al182": [1.13, -2.57, -0.92], "O270": [-1.41, -0.11, 2.63], "O113": [2.46, -1.36, -1.05], "O264": [-1.35, 2.2, -1.69], "O98": [-1.45, -2.27, 1.52], "Al178": [-1.8, 2.62], "O62": [-0.55, -2.95, -1.62], "O84": [0.64, -0.98, -3.3], "O213": [2.22, 0.54, 2.75], "Al192": [-2.25, -2.93, -1.11], "O138": [-2.1, -3.49], "Ga11": [-1.98, 3.82, -2.33], "O101": [-2.8, 4.03, -0.63], "O216": [-3.13, -3.2, -2.59], "Zn44": [-2.59, 1.54, -4.34], "O106": [-0.51, 4.93, -2.15], "In3": [-3.55, -1.51, -3.93], "O268": [-4.97, -0.97, -2.48], "O193": [-2.68, 3.43, -3.95], "O266": [-2.03, -2.08, -5.42], "In12": [5.45, 1.08, -3.07], "O74": [-4.39, 0.74, -4.72], "Zn47": [-4.77, -4.2, -2.4], "O104": [-2.04, 1.4, -6.33], "O103": [-4.76, -2.42, -5.48], "In10": [-4.16, 1.4, -6.82]}}, "higher_forms_without_the_electronic_search": {"HSE06": [{"net_spin_moment_mu_B": 1, "new_bonds_angstrom": {"In3–O216": 2.2, "Ga11–O264": 1.86, "In14–O225": 2.38, "In14–N271": 2.1, "Ga18–O129": 1.97, "In31–O218": 2.43, "Zn44–O104": 2.07, "O73–Al151": 1.9, "Al146–O260": 1.84, "Al157–O226": 1.89, "Al157–O230": 2.17, "Al157–N271": 1.92, "Al169–O268": 1.91, "Al178–O199": 2.0, "Al182–O260": 2.1, "Al192–O216": 1.75, "O260–N271": 1.34}, "broken_bonds_angstrom": {"In3–O74": 2.57, "Ga11–O216": 4.08, "In14–O260": 2.89, "Zn44–O264": 3.05, "Zn47–O226": 3.92, "O98–Al192": 2.77, "Al150–O199": 2.82, "Al151–O233": 2.79, "Al153–O226": 3.89, "Al157–O260": 2.89, "Al161–O255": 2.45, "Al172–O240": 2.66, "Al179–O216": 3.33, "Al180–O260": 5.28, "Al184–O200": 2.62, "Al192–O260": 3.93}}], "r²SCAN": [{"net_spin_moment_mu_B": 1, "new_bonds_angstrom": {"In3–O216": 2.22, "Ga11–O264": 1.86, "In12–O253": 2.47, "In14–O225": 2.37, "In14–N271": 2.11, "In25–O264": 2.48, "Zn44–O104": 2.08, "Zn47–O105": 2.28, "Zn47–O240": 1.98, "O73–Al151": 1.91, "Al146–O260": 1.84, "Al157–O226": 1.9, "Al157–O230": 2.16, "Al157–N271": 1.92, "Al169–O268": 1.91, "Al178–O199": 2.01, "Al182–O260": 2.09, "Al192–O216": 1.75, "O260–N271": 1.36}, "broken_bonds_angstrom": {"Ga11–O216": 4.07, "In14–O260": 2.9, "Zn44–O264": 3.03, "Zn47–O226": 3.93, "O98–Al192": 2.79, "Al150–O199": 2.81, "Al151–O233": 2.78, "Al153–O226": 3.91, "Al157–O260": 2.9, "Al161–O255": 2.35, "Al172–O240": 2.66, "Al179–O216": 3.33, "Al180–O260": 5.29, "Al184–O200": 2.62, "Al192–O260": 3.94}}, {"eV_higher": 0.39, "net_spin_moment_mu_B": 1, "new_bonds_angstrom": {"Ga11–O264": 1.86, "In14–N271": 2.1, "Zn44–O104": 2.07, "Zn47–O240": 1.99, "O73–Al151": 1.92, "Al146–O260": 1.79, "Al157–O226": 1.98, "Al157–O230": 2.14, "Al157–N271": 1.91, "Al169–O268": 2.01, "Al178–O199": 2.08, "Al192–O216": 1.78, "O260–N271": 1.33}, "broken_bonds_angstrom": {"Ga11–O216": 3.15, "In14–O260": 3.04, "Zn44–O264": 2.92, "Zn47–O226": 3.84, "O98–Al192": 2.59, "Al150–O199": 2.7, "Al151–O233": 2.73, "Al153–O226": 3.79, "Al157–O260": 2.81, "Al172–O240": 2.8, "Al180–O260": 5.41, "Al192–O260": 4.35}}, {"eV_higher": 0.79, "net_spin_moment_mu_B": 1, "new_bonds_angstrom": {"In3–O216": 2.19, "Ga11–O264": 1.87, "In14–O225": 2.34, "In31–O218": 2.34, "Zn44–O104": 2.07, "Zn47–O105": 2.26, "Zn47–O240": 1.98, "O73–Al151": 1.93, "Al146–N271": 1.96, "Al157–O226": 1.97, "Al157–N271": 2.08, "Al169–O268": 1.96, "Al178–O199": 1.99, "Al182–O260": 1.9, "Al192–O216": 1.75, "O260–N271": 1.42}, "broken_bonds_angstrom": {"Ga11–O216": 4.29, "Zn44–O264": 3.04, "Zn47–O226": 4.11, "O98–Al192": 2.82, "Al150–O199": 2.86, "Al151–O233": 2.74, "Al153–O226": 4.08, "Al172–O240": 2.55, "Al179–O216": 3.5, "Al180–O260": 4.39, "Al184–O200": 2.52, "Al192–O260": 2.95}}, {"eV_higher": 2.15, "net_spin_moment_mu_B": 1, "new_bonds_angstrom": {"In14–O226": 2.25, "Zn44–O104": 2.24, "Zn47–O240": 1.96, "O122–Al157": 1.88, "Al146–N271": 1.9, "Al157–N271": 1.89, "Al169–O268": 1.98, "Al182–O260": 2.0, "O260–N271": 1.37}, "broken_bonds_angstrom": {"Zn44–O264": 2.36, "Zn47–O226": 3.68, "O82–Al176": 2.42, "O98–Al157": 3.43, "Al153–O226": 3.94, "Al157–O260": 2.67, "Al172–O240": 2.8, "Al180–O260": 4.53, "Al192–O260": 2.65}}]}}, {"charge": "+1", "formation_energy_eV": {"HSE06": 3.06, "HISS": 2.64, "r²SCAN": 4.12}, "in_HSE06": {"net_spin_moment_mu_B": 0, "atoms": [{"atom": "N271", "bonds_angstrom": {"O260": 1.45, "Al157": 1.925, "Al182": 1.999, "In14": 2.102}, "bond_angles_degrees": [101.2, 103.1, 103.4, 106.6, 115.3, 127.8], "iao_charge": -0.59}, {"atom": "In3", "bonds_angstrom": {"O138": 2.089, "O268": 2.096, "O216": 2.169, "O103": 2.179, "O266": 2.217}, "iao_charge": 1.22, "iao_charge_in_the_clean_stack": 1.16}, {"atom": "O74", "bonds_angstrom": {"Zn44": 1.998, "In12": 2.044, "In10": 2.185}, "bond_angles_degrees": [89.8, 106.6, 143.4], "iao_charge": -0.96, "iao_charge_in_the_clean_stack": -0.92}, {"atom": "Ga11", "bonds_angstrom": {"O193": 1.799, "O106": 1.84, "O264": 1.883, "O101": 1.912}, "bond_angles_degrees": [86.3, 100.8, 101.7, 102.7, 125.5, 128.4], "iao_charge": 1.12, "iao_charge_in_the_clean_stack": 1.11}, {"atom": "O216", "bonds_angstrom": {"Al192": 1.743, "Zn47": 1.924, "In3": 2.169}, "bond_angles_degrees": [109.1, 115.4, 118.5], "iao_charge": -1.02, "iao_charge_in_the_clean_stack": -1.0}, {"atom": "In14", "bonds_angstrom": {"O138": 2.011, "N271": 2.102, "O84": 2.157, "O264": 2.173, "O225": 2.49}, "iao_charge": 1.15, "iao_charge_in_the_clean_stack": 1.23}, {"atom": "O260", "bonds_angstrom": {"N271": 1.45, "Al146": 1.729}, "bond_angles_degrees": [104.6], "iao_charge": -0.58, "iao_charge_in_the_clean_stack": -0.85}, {"atom": "Zn44", "bonds_angstrom": {"O138": 1.889, "O193": 1.948, "O74": 1.998, "O104": 2.102}, "bond_angles_degrees": [90.0, 90.8, 103.3, 107.8, 110.5, 142.4], "iao_charge": 1.51, "iao_charge_in_the_clean_stack": 1.52}], "new_bonds_angstrom": {"In3–O216": 2.17, "Ga11–O264": 1.88, "In14–N271": 2.1, "Ga18–O129": 1.99, "In31–O218": 2.41, "Zn44–O104": 2.1, "Zn47–O105": 2.25, "O73–Al151": 1.93, "Al146–O260": 1.73, "Al157–O226": 1.91, "Al157–N271": 1.93, "Al169–O268": 1.98, "Al182–N271": 2.0, "Al192–O216": 1.74, "O260–N271": 1.45}, "broken_bonds_angstrom": {"In3–O74": 2.64, "Ga11–O216": 4.09, "In14–O260": 3.02, "Zn44–O264": 2.84, "Zn47–O226": 3.97, "O98–Al192": 2.89, "Al151–O233": 2.82, "Al153–O226": 3.91, "Al157–O260": 2.62, "Al161–O255": 2.48, "Al172–O240": 2.58, "Al179–O216": 3.42, "Al180–O260": 5.44, "Al192–O260": 4.67}, "largest_move_of_a_host_atom_angstrom": {"within 5 Å": 3.63, "beyond": 0.66}, "localised_orbitals": [{"eV": 0.5, "spin": "both", "filling": 1.0, "share_on_the_near_atoms": 0.95, "largest_shares": {"N271": 0.33}}, {"eV": 1.11, "spin": "both", "filling": 1.0, "share_on_the_near_atoms": 0.94, "largest_shares": {"O260": 0.42, "N271": 0.3}}], "included_correction_for_periodic_images_eV": -0.01, "near_atoms_angstrom": {"N271": [-0.09, -0.75, -0.24], "O260": [0.8, 0.55], "Al157": [-1.7, -0.68, 0.82], "In14": [-0.69, 0.09, -2.07], "Al146": [2.18, 0.32, -0.47], "Al182": [0.94, -2.37, -0.79], "O225": [1.5, 1.26, -1.89], "O262": [-2.52, 1.07, 0.59], "O270": [-1.34, 2.55], "O122": [-0.11, 2.88, 0.26], "O113": [2.5, -1.35, -1.06], "Al178": [-1.79, 2.49, -0.11], "O264": [-1.31, 2.16, -1.85], "O98": [-1.48, -2.3, 1.59], "O62": [-0.64, -2.99, -1.64], "O84": [0.66, -0.97, -3.37], "O213": [2.25, 0.55, 2.75], "Al192": [-2.31, -3.0, -1.1], "O138": [-2.11, -0.12, -3.48], "O101": [-2.79, 3.96, -0.68], "Ga11": [-1.94, 3.85, -2.4], "Zn44": [-2.58, 1.52, -4.31], "O216": [-3.21, -3.26, -2.56], "O106": [-0.47, 4.93, -2.16], "In3": [-3.55, -1.58, -3.88], "O268": [-4.97, -0.98, -2.47], "O193": [-2.68, 3.44, -3.98], "O266": [-2.04, -2.11, -5.42], "In12": [5.47, 1.05, -3.05], "O74": [-4.39, 0.78, -4.73], "O104": [-2.03, 1.4, -6.33], "Zn47": [-4.86, -4.24, -2.36], "O103": [-4.78, -2.42, -5.47], "In10": [-4.15, 1.41, -6.81]}}, "higher_forms_without_the_electronic_search": {"r²SCAN": [{"eV_higher": 0.61, "net_spin_moment_mu_B": 0, "new_bonds_angstrom": {"In3–O216": 2.21, "Ga11–O264": 1.89, "In14–N271": 2.03, "In25–O264": 2.49, "Zn44–O104": 2.11, "Zn47–O105": 2.28, "Zn47–O240": 1.97, "O73–Al151": 1.94, "Al146–O260": 1.79, "Al157–O226": 1.92, "Al157–N271": 1.83, "Al169–O268": 1.91, "Al182–O260": 1.9, "Al192–O216": 1.76, "O260–N271": 1.48}, "broken_bonds_angstrom": {"In3–O74": 2.57, "Ga11–O216": 4.01, "In14–O260": 2.81, "Zn44–O264": 2.8, "Zn47–O226": 3.91, "O98–Al192": 2.8, "Al151–O233": 2.81, "Al153–O226": 3.84, "Al157–O260": 2.79, "Al161–O255": 2.47, "Al172–O240": 2.7, "Al179–O216": 3.31, "Al180–O260": 5.33, "Al184–O200": 2.55, "Al192–O260": 3.9}}, {"eV_higher": 0.95, "net_spin_moment_mu_B": 0, "new_bonds_angstrom": {"Ga11–O264": 2.12, "In14–N271": 2.46, "Zn44–O104": 2.21, "O122–N271": 1.57, "O134–Al171": 2.12, "Al146–N271": 1.89, "Al157–N271": 1.92}, "broken_bonds_angstrom": {"In25–O122": 2.61, "Zn44–O264": 2.45, "O98–Al154": 2.56, "O134–Al179": 2.56}}, {"eV_higher": 1.04, "net_spin_moment_mu_B": 0, "new_bonds_angstrom": {"Ga11–O264": 2.26, "In14–N271": 2.2, "Zn44–O104": 2.22, "O113–N271": 1.59, "Al146–N271": 1.84, "Al157–N271": 1.91, "Al169–O268": 1.79}, "broken_bonds_angstrom": {"O113–Al169": 3.78, "O134–Al179": 2.56}}, {"eV_higher": 1.76, "net_spin_moment_mu_B": 0, "new_bonds_angstrom": {"Ga11–O264": 2.06, "In14–O225": 2.3, "Zn44–O104": 2.12, "O134–Al171": 2.04, "Al146–N271": 1.89, "Al157–N271": 1.88, "Al169–O268": 1.98, "Al182–N271": 2.05, "O260–N271": 1.58}, "broken_bonds_angstrom": {"Zn44–O264": 2.79, "O98–Al154": 2.49, "O134–Al179": 2.42, "Al153–O226": 3.14, "Al172–O240": 2.66, "Al180–O260": 3.73, "Al192–O260": 2.51}}, {"eV_higher": 2.08, "net_spin_moment_mu_B": 0, "new_bonds_angstrom": {"In14–O226": 2.36, "Zn44–O104": 2.15, "Zn47–O240": 1.95, "O122–Al157": 1.89, "Al146–N271": 1.82, "Al157–N271": 1.79, "Al169–O268": 2.0, "Al182–O260": 1.9, "O260–N271": 1.51}, "broken_bonds_angstrom": {"Zn44–O264": 2.68, "Zn47–O226": 3.78, "O79–Al174": 2.45, "O82–Al176": 2.4, "O98–Al157": 3.2, "Al153–O226": 4.0, "Al157–O260": 2.56, "Al172–O240": 2.84, "Al180–O260": 4.47, "Al192–O260": 2.44}}]}}, {"charge": "0", "formation_energy_eV": {"HSE06": 5.11, "HISS": 5.18, "r²SCAN": 5.08}, "in_HSE06": {"net_spin_moment_mu_B": 1, "atoms": [{"atom": "N271", "bonds_angstrom": {"Al146": 1.857, "Al157": 1.874, "In14": 2.216}, "bond_angles_degrees": [93.5, 103.3, 163.3], "iao_charge": -0.71}], "new_bonds_angstrom": {"In14–N271": 2.22, "Al146–N271": 1.86, "Al157–N271": 1.87}, "hirshfeld_spins": {"N271": 0.76}, "hyperfine_couplings_MHz": [{"atom": "N271", "isotope": "N-14", "isotropic": 23.2, "principal_values": [-17.1, -14.7, 101.4]}, {"atom": "Al146", "isotope": "Al-27", "isotropic": -39.5, "principal_values": [-41.5, -39.0, -37.9]}, {"atom": "O122", "isotope": "O-17", "isotropic": -20.0, "principal_values": [-34.9, -12.5, -12.4]}, {"atom": "Al157", "isotope": "Al-27", "isotropic": -31.1, "principal_values": [-32.4, -30.5, -30.2]}], "localised_orbitals": [{"spin": "down", "filling": 1.0, "share_on_the_near_atoms": 0.71, "largest_shares": {"N271": 0.34, "O84": 0.09}}, {"eV": 3.02, "spin": "down", "filling": 0.0, "share_on_the_near_atoms": 0.94, "largest_shares": {"N271": 0.68}}], "included_correction_for_periodic_images_eV": 0.0, "near_atoms_angstrom": {"N271": [0.0, 0.0, 0.0], "Al146": [1.78, 0.37, -0.37], "Al157": [-1.61, -0.35, 0.89], "In14": [-0.92, -0.12, -2.01], "O113": [2.12, -1.38, -0.78], "O225": [1.45, 1.36, -1.84], "O260": [-2.48, -0.97, -0.68], "O122": [-0.23, 2.76, 0.15], "O98": [-1.41, -2.21, 1.31], "O270": [-0.09, 2.64], "Al182": [0.94, -2.72, -0.72], "O262": [-2.6, 1.24, 0.77], "Al178": [-1.92, 2.43, -0.33], "O264": [-1.71, 1.85, -1.96], "O62": [-0.77, -2.94, -1.29], "O84": [0.65, -1.02, -3.16], "O213": [2.11, 0.48, 2.66]}}, "change of HSE06's formation energy in a cell of twice the area, eV": 0.0, "higher_forms_without_the_electronic_search": {"r²SCAN": [{"eV_higher": 1.26, "net_spin_moment_mu_B": 1, "new_bonds_angstrom": {"In14–N271": 2.12, "O119–Al146": 2.04, "O134–Al171": 2.1, "Al157–N271": 1.88, "Al182–N271": 1.96}}]}}, {"charge": "−1", "formation_energy_eV": {"HSE06": 6.61, "HISS": 7.39, "r²SCAN": 5.8}, "in_HSE06": {"net_spin_moment_mu_B": 0, "atoms": [{"atom": "N271", "bonds_angstrom": {"Al157": 1.835, "Al146": 1.855, "Al182": 1.91, "In14": 2.182}, "bond_angles_degrees": [92.8, 92.8, 96.9, 101.4, 110.2, 151.2], "iao_charge": -1.08}, {"atom": "O134", "bonds_angstrom": {"Al149": 1.785, "Al171": 1.974, "Al179": 1.982}, "bond_angles_degrees": [112.8, 121.6, 122.0], "iao_charge": -0.88, "iao_charge_in_the_clean_stack": -0.89}, {"atom": "Al182", "bonds_angstrom": {"O210": 1.797, "O113": 1.802, "O62": 1.84, "N271": 1.91}, "bond_angles_degrees": [84.1, 96.9, 103.1, 113.7, 123.7, 137.7], "iao_charge": 1.3, "iao_charge_in_the_clean_stack": 1.36}], "new_bonds_angstrom": {"In14–N271": 2.18, "O134–Al171": 1.97, "Al146–N271": 1.85, "Al157–N271": 1.84, "Al182–N271": 1.91}, "broken_bonds_angstrom": {"O134–Al182": 2.57}, "largest_move_of_a_host_atom_angstrom": {"within 5 Å": 0.69, "beyond": 0.18}, "localised_orbitals": [{"eV": 0.41, "spin": "both", "filling": 1.0, "share_on_the_near_atoms": 0.79, "largest_shares": {"O84": 0.11}}], "included_correction_for_periodic_images_eV": 0.09, "near_atoms_angstrom": {"N271": [-0.36], "Al146": [1.74, 0.35, -0.34], "Al157": [-1.55, -0.36, 0.86], "In14": [-0.89, -0.12, -1.97], "Al182": [0.66, -2.15, -0.28], "O225": [1.43, 1.34, -1.81], "O113": [2.22, -1.37, -0.74], "O260": [-2.51, -0.98, -0.66], "O122": [-0.21, 2.78, 0.16], "O270": [-1.31, 2.63], "O262": [-2.56, 1.23, 0.77], "O98": [-1.51, -2.24, 1.38], "Al178": [-1.89, 2.43, -0.33], "O264": [-1.69, 1.84, -1.95], "O62": [-0.76, -2.96, -1.13], "O213": [2.09, 0.53, 2.63], "O84": [0.66, -1.0, -3.18], "O210": [0.83, -3.35, 1.05], "O134": [1.38, -4.38, -1.35], "Al179": [-0.43, -4.43, -2.16], "Al171": [1.7, -4.92, 0.53], "Al149": [2.85, -4.44, -2.34]}}, "higher_forms_without_the_electronic_search": {"r²SCAN": [{"eV_higher": 1.01, "net_spin_moment_mu_B": 0, "new_bonds_angstrom": {"In14–N271": 2.28, "O122–Al157": 1.91, "O134–Al171": 1.95, "Al146–N271": 1.85, "Al157–N271": 1.77, "Al170–O222": 2.22, "Al182–N271": 1.89}, "broken_bonds_angstrom": {"In25–O122": 2.62, "O79–Al174": 2.51, "O97–Al187": 2.39, "O98–Al157": 3.16, "O134–Al182": 2.91, "Al157–O260": 3.19, "Al165–O222": 2.71}}]}}], "to_add_to_HSE06's_formation_energies_eV": {"with O from amorphous Al₂O₃ that is in equilibrium with the element Al": -5.0}, "agreement_of_the_functionals": {"formation_energies_of_one_sign": "3 of 7"}, "run_times": ["r²SCAN relaxation in our DFT code (270 atoms): 64 s on 16 vCPUs (AMD EPYC).", "search of the defect's forms with the learned potential PET-MAD, 2 runs (270 atoms): 251 to 517 s each on 16 vCPUs (AMD EPYC).", "r²SCAN single point with a search for lower states in our DFT code (270 atoms): 129 s on 16 vCPUs (AMD EPYC).", "r²SCAN rough single points on the proposed forms in our DFT code, 2 runs (270 atoms): 141 to 197 s each on 16 vCPUs (AMD EPYC 9755).", "r²SCAN relaxation in our DFT code, 55 runs (270 atoms): 13 to 46 s each on one H100.", "relaxations with a learned potential, and not DFT, 13 runs (270 atoms): 9 to 20 s each on one shared H100.", "r²SCAN single point with a search for lower states in our DFT code, 8 runs (270 atoms): 13 to 34 s each on one H100.", "HSE06 relaxation in our DFT code, 2 runs (270 to 540 atoms): 25 to 32 s each on one H200.", "HSE06 single point with a search for lower states in our DFT code (270 atoms): 598 s on 32 vCPUs (AMD EPYC).", "HSE06 relaxation in our DFT code, 18 runs (270 to 540 atoms): 16 to 350 s each on one H100.", "HSE06 single point with a search for lower states in our DFT code, 15 runs (270 atoms): 39 to 228 s each on one H100.", "HISS single point with a search for lower states in our DFT code, 7 runs (270 atoms): 53 to 108 s each on one H100.", "HISS single point with a search for lower states in our DFT code (270 atoms): 909 s on 32 vCPUs (Intel Xeon).", "TASK single point with a search for lower states in our DFT code, 7 runs (270 atoms): 13 to 62 s each on one H100.", "TASK single point with a search for lower states in our DFT code (270 atoms): 136 s on 16 vCPUs (AMD EPYC)."]}